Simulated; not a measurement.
{"formula": "SnCl4·3H2O", "space_group": "P2_1/c", "property": "band gap", "method": {"name": "HSE06, without phonons or spin–orbit coupling, but for the values that name the coupling", "program": "dft", "known_error": "In our tests on crystals of molecules or rare-gas atoms, HSE06's gap was 2 to 4.6 eV narrower than our G₀W₀'s and 3.8 narrower than one measured band gap, though 0.3 above one edge of absorption."}, "notes": ["The change that spin–orbit coupling makes to the gap is from HSE06 made self-consistent with it.", "Coordinates of k are in the reciprocal axes of the conventional cell."], "structure": {"cell": {"a": 6.247, "b": 10.924, "c": 11.774, "beta": 90.25}, "sites": [["Sn", "4e", 0.123, 0.2433, 0.3397], ["O", "4e", 0.0273, 0.6227, 0.7669], ["O", "4e", 0.0405, 0.6587, 0.5266], ["O", "4e", 0.3161, 0.7075, 0.9122], ["H", "4e", 0.0594, 0.1367, 0.0346], ["H", "4e", 0.055, 0.0523, 0.7066], ["H", "4e", 0.1397, 0.6461, 0.8232], ["H", "4e", 0.1582, 0.7062, 0.4894], ["H", "4e", 0.3986, 0.652, 0.9601], ["H", "4e", 0.4235, 0.7555, 0.8719], ["Cl", "4e", 0.2066, 0.6331, 0.1857], ["Cl", "4e", 0.2544, 0.0936, 0.4736], ["Cl", "4e", 0.2814, 0.1399, 0.1776], ["Cl", "4e", 0.4029, 0.1144, 0.865]], "relaxed_in": "r²SCAN+rVV10", "starting_structure": "a measured one from the Crystallography Open Database"}, "values": {"band_gap_eV": 4.87, "gap_type": "direct", "valence_top_at": "Γ", "conduction_bottom_at": "Γ", "least_direct_gap_eV": 4.87, "band_gap_with_spin_orbit_eV": 4.86, "least_direct_gap_with_spin_orbit_eV": 4.86}, "ground_state": {"method": "r²SCAN+rVV10", "program": "dft", "energy_above_hull_meV_per_atom": 0, "band_gap_eV": 3.96, "band_gap_with_spin_orbit_eV": 3.96, "magnetic_order": "none"}, "notes_on_the_results": {"notes": ["The valence bands are as high at the zone-boundary point k = (0.5, 0.5, 0), to within 0.01 eV."]}, "run_times": {"this_property": ["HSE06 single point with band energies (56 atoms, 12 k-points, bands at 7 k-points): 37 s on 32 vCPUs (Intel Xeon).", "HSE06 single point with band energies (56 atoms, 4 k-points, bands at 1 k-point): 11 s on 16 vCPUs (AMD EPYC).", "HSE06+SOC single point with band energies (56 atoms, 4 k-points, bands at 1 k-point): 96 s on 32 vCPUs (Intel Xeon).", "Together these used 74 vCPU-minutes."]}}